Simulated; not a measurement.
{"formula": "Ba2YbBiO6", "space_group": "R-3", "property": "band gap", "method": {"name": "HSE06, without phonons or spin–orbit coupling", "program": "dft", "known_error": "In our tests HSE06 gave no result for about one crystal in 500."}, "notes": ["The remaining notes are on the crystal's structure and ground state.", "r²SCAN binds trivalent Yb too weakly, by about 0.6 eV for each Yb atom beyond its usual error, and divalent YbCl₂ by 0.4, in our tests against measurement. It also puts Yb's filled 4f levels too high, which narrows the gap of a compound of divalent Yb or closes it.", "The ground state leaves out spin–orbit coupling, which may narrow or close its gap.", "Beside the open 4f shell of trivalent Ce, Eu or Yb, the gap in r²SCAN usually opens at the 4f levels, and was 4 to 8 times too narrow in our tests on five oxides.", "r²SCAN can choose the wrong magnetic order, or give one to a crystal that really has none."], "caution": "The crystal's structure or ground state is in some doubt; see the notes after the results.", "values": {"band_gap_eV": null}, "structure": {"cell": {"a": 6.056, "c": 14.709}, "sites": [["Ba", "6c", 0, 0, 0.2504], ["Yb", "3a", 0, 0, 0], ["Bi", "3b", 0, 0, 0.5], ["O", "18f", 0.0079, 0.4654, 0.2486]], "relaxed_in": "r²SCAN", "starting_structure": "a calculated one from the Materials Project"}, "ground_state": {"method": "r²SCAN", "program": "dft", "energy_above_hull_meV_per_atom": 0, "band_gap_eV": 0.83, "magnetic_order": "antiferromagnetic"}, "notes_on_the_results": {"notes": ["HSE06 gave no result. The electrons did not reach self-consistency.", "The remaining notes are on the crystal's structure and ground state.", "A further run with spin–orbit coupling ended with markedly other moments than the ground state's, which may or may not be the coupling's doing."]}, "run_times": {"this_property": ["HSE06 single point with band energies, with its SCF unconverged, 2 runs (20 atoms, 24 k-points, bands at 5 k-points, spin-polarised): 1.9 to 3.4 min each on 16 vCPUs (AMD EPYC)."]}}